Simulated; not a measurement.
{"formula": "ZnFe5O8", "space_group": "I-4m2", "property": "magnetic ground state among collinear orders", "method": {"name": "r²SCAN+U (U = 2.5 eV on Fe)", "program": "dft", "known_error": "On oxides and halides with a U in our tests, it told rightly whether a magnet has a net moment or is an antiferromagnet in 158 of 184, missed measured ordered moments by 0.3 μB on average, and gave an order to 10 of 11 that really have none. Its competing phases and elements may have used one too. Put on one zero, their energies agreed within 0.13 meV per atom in nine of ten, but about one magnetic run in fifty ended in another state."}, "notes": ["The moments are spins alone, and a site's is that within a sphere whose radius is about 0.4 of its atom's shortest bond.", "A label such as Fe1 counts that element's sites, in the structure's order.", "In our tests on oxides, the gap in r²SCAN with a U missed measured ones by 0.5 eV on average, and was about as often too wide as too narrow.", "With a U, an order of the d orbitals can distort a crystal far more than it really does."], "caution": "Some of these results are doubtful; see the notes after them.", "values": {"magnetic_order": "ferrimagnetic", "kind_of_order_is_decided_in_this_method": true, "net_moment_μB_per_formula_unit": 16.0, "magnetisation_T": 1.23, "site_moments_μB": {"Fe1": -3.25, "Fe2": 4.01, "O1": 0.27, "O2": 0.3}, "list_of_orders": [{"order": "the ground state's order (spins opposed in none of the Fe2–Fe2 pairs at 3.00 Å, all of the Fe1–Fe2 pairs at 3.51 Å and all at 3.54 Å)", "energy_meV_per_magnetic_atom": -63}, {"order": "spins opposed in 1/3 of the Fe2–Fe2 pairs at 3.00 Å, half of the Fe1–Fe2 pairs at 3.51 Å and all at 3.54 Å", "energy_meV_per_magnetic_atom": -50}, {"order": "spins opposed in 1/3 of the Fe2–Fe2 pairs at 3.00 Å, all of the Fe1–Fe2 pairs at 3.51 Å and none at 3.54 Å", "energy_meV_per_magnetic_atom": -47}, {"order": "parallel spins", "energy_meV_per_magnetic_atom": 0}]}, "measured": ["Measured on Zn0.5Fe2.5O4 (alloy, spinel, Fd-3m): saturation moment per atom 0.829 μB."], "structure": {"cell": {"a": 5.963, "c": 8.555}, "sites": [["Zn", "2a", 0, 0, 0], ["Fe", "2c", 0, 0.5, 0.25], ["Fe", "8i", 0.2493, 0, 0.3749], ["O", "8i", 0.2311, 0, 0.612], ["O", "8i", 0.268, 0, 0.1363]], "relaxed_in": "r²SCAN+U (U = 2.5 eV on Fe)", "starting_structure": "a calculated one from the Materials Project"}, "ground_state": {"method": "r²SCAN+U", "program": "dft", "energy_above_hull_meV_per_atom": 8}, "notes_on_the_results": {"notes": ["By their coarse meshes of k-points, the list's energies can be several meV off.", "The crystal's structure is within 0.1 Å of space group F-43m.", "The crystal's relaxation began in space group F-43m with 14 atoms in the primitive cell, and didn't keep that symmetry.", "Spins are parallel out to 3.00 Å, and opposed in all of the Fe1–Fe2 pairs at 3.50 Å and in all at 3.54 Å.", "This is the lowest state found from 13 collinear starts. The list's distances and energies, per Fe, are from rougher runs with fewer k-points, on the structure relaxed from parallel spins. With the two compared states relaxed and with the full k-points, this state lies 65 meV per Fe below parallel spins. The list leaves out further states, from −43 up.", "The electrons with a U may settle in several states, and this is the lowest that a search found in this cell. The orbitals with a U have less symmetry than the starting structure, and the atoms were free to follow. A run that starts from free atoms' orbitals, with high parallel spins, ends instead in a metal. That lies 37 meV per atom above the lowest state that a search of the orbitals finds, with both on a starting guess that a learned potential had relaxed and DFT hadn't."]}}